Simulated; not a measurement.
{"formula": "Sc4Mo2Si3C3", "space_group": "C2/c", "property": "band gap", "method": {"name": "HSE06, without phonons or spin–orbit coupling", "program": "dft", "known_error": "In our tests HSE06 closed several narrow gaps, of up to 0.3 eV, and an optical one of 0.75 eV. A zero can also be false where the real crystal has a lower symmetry."}, "values": {"band_gap_eV": 0.0}, "structure": {"cell": {"a": 9.613, "b": 5.595, "c": 13.434, "beta": 103.82}, "sites": [["Sc", "8f", 0.1157, 0.0764, 0.0996], ["Sc", "8f", 0.2134, 0.0889, 0.4], ["Mo", "8f", 0.0622, 0.412, 0.9198], ["Si", "4e", 0, 0.8399, 0.25], ["Si", "8f", 0.1304, 0.4568, 0.249], ["C", "4c", 0.25, 0.25, 0], ["C", "8f", 0.0797, 0.2603, 0.4997]], "relaxed_in": "r²SCAN", "starting_structure": "a calculated one from the Open Quantum Materials Database"}, "ground_state": {"method": "r²SCAN", "program": "dft", "energy_above_hull_meV_per_atom": 11, "band_gap_eV": 0.0, "magnetic_order": "none"}, "run_times": {"this_property": ["HSE06 single point with band energies (24 atoms, 42 k-points, bands at 11 k-points): 52 s on 16 vCPUs (AMD EPYC)."]}}